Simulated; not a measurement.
{"formula": "Au6Zn6Ga", "space_group": "P6/mmm", "property": "orbital make-up of the electronic states", "method": {"name": "r²SCAN, with Löwdin's projections of the states", "program": "our DFT code", "known_error": "In our tests on 61 crystals, our DFT code and VASP agreed within 0.05 eV on a centre and 1 point on a share nine times in ten, but another choice of orbitals often changes a share by 10 to 60% of itself, and typically moves a centre by 0.1 eV, or by 0.3 for an early metal's d and 0.7 for a metal's p."}, "notes": ["Our DFT code projects the states on free atoms' orbitals, made orthogonal by Löwdin's method, and our own script averages over energy, so counts and shares are approximate.", "A shell's centre is the mean energy of the middle 80% of its filled states, over all its element's atoms, and its marks are the means around their 10% and 90% points. Its count includes its share of the bonds, so a formally empty shell has one too.", "In our tests against measurement (in arXiv:1505.05245 and arXiv:2007.11150), r²SCAN put the d states of Zn and Cd 1.6 to 3.2 eV too high.", "Energies are from the Fermi level, and states are counted down to −12 eV, or −17 for Zn 3d, Ga 4s and Ga 4p. A shell may have gaps between its marks, so its centre is a mean and needn't be a level. Weight in a distant band can pull a mark far out, and the centre too.", "Densities of states are of both spins, and are converged to about 5%, except beside narrow peaks and in dips. Those at the Fermi level are averaged over about 0.1 eV, so beside a steep edge they take in its tail.", "These states are calculated without spin–orbit coupling, which would split Au 5d."], "caution": "Some of these results are doubtful; see the notes after them.", "values": {"filled_shells": {"Au 5d": {"electrons_per_atom": 9.8, "centre_eV": -4.77, "lower_mark_eV": -6.5, "upper_mark_eV": -3.3}, "Zn 3d": {"electrons_per_atom": 10.0, "centre_eV": -7.9, "lower_mark_eV": -8.5, "upper_mark_eV": -7.0}, "Ga 4s": {"electrons_per_atom": 1.8, "centre_eV": -5.12, "lower_mark_eV": -8.6, "upper_mark_eV": -1.0}, "Ga 4p": {"electrons_per_atom": 2.3, "centre_eV": -3.81, "lower_mark_eV": -7.9, "upper_mark_eV": -0.6}}, "states_at_the_fermi_level_per_eV_per_atom": 0.25, "mean_states_per_eV_per_atom_in_ranges_from_the_fermi_level": {"−1.5 to 0 eV": 0.28, "−0.3 to 0 eV": 0.27, "0 to 0.3 eV": 0.24, "0 to 1.5 eV": 0.26}, "shares_at_the_fermi_level_percent": {"Ga 4p": 13, "Au 5d": 11, "Ga 4s": 4, "Zn 3d": 1, "the rest": 70}, "states_at_the_fermi_level_per_eV_per_atom_of_its_element": {"Au 5d": 0.062, "Zn 3d": 0.006, "Ga 4s": 0.13, "Ga 4p": 0.42}}, "structure": {"cell": {"a": 5.23, "c": 8.971}, "sites": [["Au", "2c", "1/3", "2/3", 0], ["Au", "2d", "1/3", "2/3", 0.5], ["Au", "2e", 0, 0, 0.3355], ["Zn", "6i", 0.5, 0, 0.2495], ["Ga", "1a", 0, 0, 0]], "relaxed_in": "r²SCAN", "starting_structure": "a calculated one from the Alexandria database"}, "ground_state": {"method": "r²SCAN", "program": "our DFT code", "energy_above_hull_meV_per_atom": 93, "magnetic_order": "none"}, "notes_on_the_results": {"notes": ["Within 1.5 eV of the Fermi level the density of states, per eV and atom and averaged over about 0.1 eV, is highest (0.34) at +1.15 eV. Within 1.5 eV of the Fermi level it is lowest (0.19) at +0.75 eV.", "The rest of the states lies in shells that aren't named, such as most elements' outer s, or in no orbital, as between the atoms. At the Fermi level it is so large that the named shells are a poor description. Most metals' empty p shells aren't projected on, so their neighbours' counts and shares take in part of that weight."]}, "run_times": {"this_property": ["Our DFT code, r²SCAN single point with density of states (13 atoms, 256 k-points, 1,800-point k-mesh for the density of states): 35 s on 16 vCPUs (Intel Xeon)."]}}